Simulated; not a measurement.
{"formula": "Am2Bi", "space_group": "I4/mmm", "property": "electric field gradients and quadrupole couplings", "method": {"name": "r²SCAN+rVV10", "program": "dft", "known_error": "In our tests on 74 crystals, none a known magnet or with a U, 83 quadrupole couplings lay typically 10% from the measured ones, but small ones can be far off, and in four salts with nearly degenerate d orbitals Fe's Mössbauer splittings were mostly 1.6 to 3 times too large."}, "notes": ["The gradients are for atoms at rest. Vzz is the tensor's principal value of largest size. A coupling is the size of eQVzz/h, for the isotope's tabulated quadrupole moment Q (Stone, IAEA, INDC(NDS)-0833, 2021, and for Bi arXiv:2503.19488). A site's number counts its element's sites in the structure's order. The gradients are calculated with harder PAW data than usual, which can change the gradients at elements other than Bi by about a tenth.", "Spin–orbit coupling is left out, which can move the gradients at and beside Am and Bi. In our tests it moved some heavy elements' by next to nothing, and Bi's in Bi₂Se₃ by over half.", "The gradients are those of the magnetic state, whose order, uneven filling of the orbitals or slight distortion can give a site a gradient or an asymmetry that the structure's symmetry forbids. Where it makes a site's atoms differ, the largest is given. An NQR line leaves out the hyperfine field of that order, which would split it.", "The remaining notes are on the crystal's structure and ground state.", "Nearly all the compounds of Am from which the hull is built are copies of like elements' compounds, so a missing competing phase is likelier than usual.", "A partly filled 5f shell has several states in r²SCAN, and a calculation can end in one that is up to 0.1 eV per atom above the lowest, with another gap and another ranking of the magnetic orders. In our tests, r²SCAN's volumes for metals with moments on americium ran from 4 to 15% too large. In our tests against measurement, r²SCAN bound trivalent americium too weakly, by about 0.8 eV for each Am atom, and tetravalent by 0.4. So it can make americium divalent where it really isn't.", "The ground state's moments on americium are the spins alone, without the orbital moments that spin–orbit coupling brings. In trivalent americium, the usual kind, the orbital moment cancels the spin, so americium may really have no moment.", "DFT can miss strong correlation in the 5f bands of americium, so the real states at the Fermi level may be quite different.", "r²SCAN+rVV10 can give a metal moments that are too large, or that the real one lacks, and can choose the wrong order."], "caution": "The crystal's structure or ground state is in some doubt; see the notes after the results.", "structure": {"cell": {"a": 4.714, "c": 17.371}, "sites": [["Am", "4c", 0, 0.5, 0], ["Am", "4e", 0, 0, 0.1717], ["Bi", "4e", 0, 0, 0.36]], "relaxed_in": "r²SCAN+rVV10", "starting_structure": "a guess, made by putting other elements into another crystal's structure, with its cell estimated from like compounds, by learned potentials and a fit to DFT's volumes"}, "values": {"sites": {"Am1": {"Vzz_1e21_V_per_m2": null}, "Am2": {"Vzz_1e21_V_per_m2": null}, "Bi": {"Vzz_1e21_V_per_m2": -1.86, "asymmetry": 0.0, "Vzz_axis": "along c (towards a neighbouring Am)", "isotope": "209Bi", "quadrupole_coupling_size_MHz": 19.0, "highest_NQR_line_MHz": 3.17}}}, "ground_state": {"method": "r²SCAN+rVV10", "program": "dft", "energy_above_hull_meV_per_atom": 0, "magnetic_order": "ferromagnetic"}, "notes_on_the_results": {"notes": ["In 10²¹ V/m², Vzz comes out as +36.5 (asymmetry 0.78) at Am1 and +5.92 (asymmetry 0.00) at Am2. That isn't given as a value, since the f shell may be partly filled, and this calculation can't be relied on for which of its orbitals are filled.", "By Löwdin's projections, Bi's p orbital along the axis of Vzz holds 1.18 electrons, and the two across it 1.18 each on average. These counts move charge from anions to cations, so they compare only between sites with like neighbours, and to about 0.03 electron. In our tests an imbalance of under 0.2 electron followed the gradient poorly.", "The remaining notes are on the crystal's structure and ground state.", "Spin–orbit coupling takes the ground state's density of states at the Fermi level from 0.55 to 0.99 per eV per atom. So large a change may come from a sharp peak, and is then unreliable."]}, "run_times": {"this_property": ["r²SCAN+rVV10 single point with electric field gradients, 2 runs (6 atoms, spin-polarised, 800 eV cutoff): 1.8 min (1,125 k-points) and 3.2 min (2,352 k-points) on 16 vCPUs (Intel Xeon).", "r²SCAN+rVV10 single point (6 atoms, 512 k-points, spin-polarised): 28 s on 16 vCPUs (Intel Xeon).", "Together these used 88 vCPU-minutes."]}}